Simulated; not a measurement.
{"formula": "Cu3SbSe3", "space_group": "Pnma", "property": "relaxed structure and ground state", "method": {"name": "OFR2", "program": "VASP 6.6.1", "in_general": "The crystal is relaxed with density functional theory in VASP, a plane-wave PAW code, using OFR2, a meta-GGA functional that takes the density's Laplacian in place of the orbitals' kinetic energy, with spin. DFT starts from a learned potential's guess (PET-MAD or PET-OMat) where that lies near the starting structure, and from the starting structure too where the guess goes far. A few collinear magnetic orders are tried wherever a moment survives, and the relaxation keeps the starting symmetry unless such an order lowers it. All this is at 0 K, for perfectly ordered crystals, without zero-point energy, spin–orbit coupling, a Hubbard U or long-range dispersion forces. VASP gives the energies, forces and stresses, and our own optimiser moves the atoms and the cell, with the stress corrected for the finite cutoff. In our tests 14 of 17 magnets with up to four atoms gave a result, for 4 to 38 core-hours each, and most larger ones hadn't after three hours on 16 CPUs. Its stress missed its energy's slope by enough to move the volumes of elemental H, Mn and Fe by 4 to 5%, and its forces on Zr were noisy by up to 0.08 eV/Å. Two elements that it doesn't take here converged in it to energies that seem too low by over 0.1 eV per atom, and a compound could do the same.", "caveats": ["In our tests this functional took one or more elements, which it isn't run on, to energies that seem too low by over 0.1 eV per atom. A compound could do the same."]}, "values": {"volume_Å3_per_atom": 20.12, "density_g_per_cm3": 6.48, "formation_energy_eV_per_atom": -0.145, "band_gap_eV": 0.56, "least_direct_gap_eV": 0.71, "magnetic_order": "none"}, "structure": {"cell": {"a": 7.956, "b": 10.527, "c": 6.726}, "sites": [["Cu", "4c", 0.2072, 0.25, 0.0493], ["Cu", "8d", 0.1036, 0.0522, 0.2261], ["Sb", "4c", 0.2505, 0.25, 0.6182], ["Se", "4c", 0.0066, 0.25, 0.3585], ["Se", "8d", 0.1568, 0.0572, 0.8469]], "relaxed_in": "OFR2", "starting_structure": "a measured one from the Crystallography Open Database", "before_relaxation": {"space_group": "Pnma", "cell": {"a": 7.986, "b": 10.614, "c": 6.837}, "sites": [["Cu", "4c", 0.1912, 0.25, 0.0691], ["Cu", "8d", 0.0913, 0.0427, 0.2554], ["Sb", "4c", 0.2511, 0.25, 0.6115], ["Se", "4c", 0.006, 0.25, 0.3643], ["Se", "8d", 0.1611, 0.0658, 0.8447]]}}, "measured": ["Measured at an unlisted temperature: a = 7.986 Å, b = 10.614 Å and c = 6.837 Å (Pfitzner, Zeitschrift für anorganische und allgemeine Chemie 621, 685, 1995; COD 1536567). The relaxed volume is 2.8% smaller. In the measured cell, the relaxed fractional coordinates put every atom within 0.25 Å of its measured place. One Sb atom's nearest Cu in the measured crystal lies at 3.16 Å, and in the relaxed one those two lie 2.92 Å apart. One Cu atom's 2 nearest Cu in the measured crystal lie at a mean of 2.66 Å, and in the relaxed one the same atoms lie at a mean of 2.54 Å. Either the calculation or the measurement may be at fault, since published coordinates are often much less sure than the cell."], "notes_on_the_results": {"notes": ["Relaxed Cu₃SbSe₃: space group Pnma, 28 atoms in the primitive cell, 20.12 Å³ per atom, 6.48 g/cm³", "Neighbours: Cu1 has 4 Se (1 at 2.46, 2 at 2.48 and 1 at 2.62 Å), 2 Cu at 2.54 Å and 1 Sb at 2.92 Å [CuSe₄ tetrahedron]. Cu2 has 4 Se at 2.37 to 2.59 Å and 1 Cu at 2.54 Å [CuSe₄, with angles of 87 to 124°]. Sb has 3 Se (1 at 2.61 and 2 at 2.65 Å) and 1 Cu at 2.92 Å [SbSe₃, with angles of 100°]. Se1 has 4 Cu (2 at 2.39, 1 at 2.46 and 1 at 2.62 Å) and 1 Sb at 2.61 Å. Se2 has 4 Cu at 2.37 to 2.59 Å and 1 Sb at 2.65 Å.", "DFT ends in this structure both from the starting structure and from a learned potential's guess.", "Formation energy: −0.145 eV per atom, from fcc Cu (space group Fm-3m), rhombohedral Sb (space group R-3m) and trigonal Se (space group P3_121).", "Magnetism: no moments survive from a start with parallel spins.", "Band gap (OFR2): 0.56 eV, indirect, from Γ to the zone-boundary point k = (0, 0.5, 0.5). The least direct gap is 0.71 eV, at a point near k = (0.18, 0, 0). Here k is in the reciprocal axes of the conventional cell."]}, "run_times": {"this_calculation": ["The learned potential PET-MAD, first guess at the structure, which DFT may not use (28 atoms): 16 s on 4 vCPUs (AMD EPYC).", "VASP, OFR2 single point, 5 runs (28 atoms): from 5.9 min (12 k-points, spin-polarised, light settings) to 13 min (64 k-points) on 16 vCPUs (AMD EPYC), summing to 45 min.", "The learned potential PET-OMat, finite-difference Hessian to precondition DFT's relaxation, 3 runs (28 atoms): 12 to 14 s each on 4 vCPUs, summing to 39 s.", "VASP, OFR2 relaxation, 3 runs (28 atoms): from 17 min (36 k-points, 3 steps) to 29 min (24 k-points, 5 steps) on 16 vCPUs (AMD EPYC), summing to 70 min.", "VASP, OFR2 single point with band energies (28 atoms, 36 k-points, bands at 139 k-points): 55 min on 16 vCPUs (AMD EPYC).", "Together these used 45 vCPU-hours."]}}